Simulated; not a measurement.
{"formula": "RuIrZnSn", "space_group": "F-43m", "property": "relaxed structure and formation energy", "method": {"name": "r²SCAN", "program": "our DFT code", "known_error": "On alloys and other crystals with few anions or none in our tests, it missed measured formation enthalpies by 0.05 eV per atom and volumes by 1.5% on average. Its competing phases and elements may have used any of our builds. Put on one zero, their energies agreed within 0.13 meV per atom in nine of ten, but about one magnetic run in fifty ended in another state."}, "notes": ["A learned potential took the relaxation's first steps, and DFT finished it. No distortion of lower symmetry was looked for, except any that an order of spins or orbitals brings, so the crystal may be unstable against one.", "The values with spin–orbit coupling rest on a further run, with no atom moved. All the others leave it out. In our tests on six compounds, our DFT code and VASP differed by 0.01 eV per atom on average in the coupling's effect on the formation energy.", "The hull is built from a list of measured and predicted phases of these elements, in the same method. Most of those were relaxed by a learned potential and then loosely by DFT, which in a few left the potential's cell as it was.", "In our tests the cohesive energies of 22 transition metals missed by 0.4 eV per atom on average, and a compound carries its elements' errors in proportion.", "The states at the Fermi level are averaged over about 0.1 eV.", "Our list of phases has no other structure of this formula, so none was compared.", "r²SCAN puts grey tin, the reference for Sn, about 0.1 eV per atom too far below white tin, the metal (against the real difference in Mehl et al., arXiv:2010.07168). So a metal's formation energy can be about 0.1 eV too high for each Sn atom, as our fit to measured intermetallics also finds, with a wide scatter. That changes its energy above the hull only where elemental Sn is a competing phase."], "values": {"formation_energy_eV_per_atom": -0.187, "energy_above_hull_meV_per_atom": 38, "cohesive_energy_eV_per_atom": 4.73, "band_gap_eV": 0.0, "states_at_fermi_level_per_eV_per_atom": 0.26, "unenhanced_sommerfeld_coefficient_mJ_per_K2_per_mol_of_atoms": 0.6, "density_g_per_cm3": 13.21, "volume_Å3_per_atom": 15.0, "magnetic_order": "none", "formation_energy_with_spin_orbit_eV_per_atom": -0.172, "band_gap_with_spin_orbit_eV": 0.0, "states_at_fermi_level_with_spin_orbit_per_eV_per_atom": 0.26, "dimensions_of_bonding": 3, "is_polar": false, "nearest_neighbours_Å": {"Ir–Zn": 2.69, "Ru–Sn": 2.69, "Ru–Zn": 2.69}, "neighbours": {"Ru": "4 Zn at 2.69 Å, 4 Sn at 2.69 Å and 6 Ir at 3.11 Å", "Ir": "4 Zn at 2.69 Å, 4 Sn at 2.69 Å and 6 Ru at 3.11 Å", "Zn": "4 Ru at 2.69 Å, 4 Ir at 2.69 Å and 6 Sn at 3.11 Å", "Sn": "4 Ru at 2.69 Å, 4 Ir at 2.69 Å and 6 Zn at 3.11 Å"}, "lowest_mixture_of_other_formulas": [{"formula": "IrSn2", "space_group": "Fm-3m", "share_of_atoms": 0.375, "formation_energy_eV_per_atom": -0.298, "structure_is_from": "the Materials Project"}, {"formula": "Ir4Zn9", "space_group": "I4/mmm", "share_of_atoms": 0.361, "formation_energy_eV_per_atom": -0.305, "structure_is_from": "our own calculations"}, {"formula": "Ru", "share_of_atoms": 0.208}, {"formula": "Ru3Ir", "space_group": "P6_3/mmc", "share_of_atoms": 0.056, "formation_energy_eV_per_atom": -0.058, "structure_is_from": "the Materials Project"}], "energy_above_that_mixture_meV_per_atom": 38}, "structure": {"cell": {"a": 6.215}, "sites": [["Ru", "4a", 0, 0, 0], ["Ir", "4b", 0.5, 0.5, 0.5], ["Zn", "4c", 0.25, 0.25, 0.25], ["Sn", "4d", 0.75, 0.75, 0.75]], "relaxed_in": "r²SCAN", "before_relaxation": {"source": "a calculated one from the Alexandria database", "space_group": "F-43m", "cell": {"a": 6.278}, "sites": [["Ru", "4a", 0, 0, 0], ["Ir", "4b", 0.5, 0.5, 0.5], ["Zn", "4c", 0.25, 0.25, 0.25], ["Sn", "4d", 0.75, 0.75, 0.75]]}}, "notes_on_the_results": {"notes": ["The formation energy is relative to hcp Ru, fcc Ir, hcp Zn and grey Sn.", "No lower state came from starting with parallel spins."]}, "run_times": {"relaxation_and_ground_state": ["The learned potential PET-MAD, first guess at the structure, which DFT may not use (4 atoms): 10 s on 4 vCPUs (AMD EPYC).", "Our DFT code, r²SCAN single point, 4 runs (4 atoms): from 4 s (6×6×6 k-mesh, spin-polarised) to 8 s (8×8×8 k-mesh, spin-polarised, light settings) on 4 vCPUs (AMD EPYC), summing to 21 s.", "Our DFT code, r²SCAN relaxation, 2 runs (4 atoms): 8 s (15×15×15 k-mesh, 4 steps) and 10 s (9×9×9 k-mesh, 5 steps) on 4 vCPUs (AMD EPYC).", "Our DFT code, r²SCAN single point with band energies (4 atoms, 9×9×9 k-mesh, bands at 132 k-points): 5 s on 4 vCPUs (AMD EPYC).", "Our DFT code, r²SCAN single point with density of states (4 atoms, 13×13×13 k-mesh): 9 s on 4 vCPUs (AMD EPYC).", "Our DFT code, r²SCAN+SOC single point with density of states (4 atoms, 13×13×13 k-mesh): 13 s on 16 vCPUs (Intel Xeon).", "Together these used 7.7 vCPU-minutes."]}}